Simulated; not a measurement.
{"formula": "Zn3BeTe4", "space_group": "P-43m", "property": "point defect", "of": {"defect": "interstitial H"}, "method": {"name": "HSE06 supercell at one k-point, with the atoms held where r²SCAN+rVV10 left them after a search in PBEsol, and corrected for its size", "program": "VASP 6.6.1, with our DFT code for the band gap and the permittivities, and pydefect 0.10.1 for the correction", "known_error": "Hydrogen's levels were 0.09 eV from measured ones on average in eight semiconductors."}, "notes": ["Charges from +1 to −1 were calculated, in a supercell of 48 atoms whose images lie 10.3 Å apart. There, at one mean-value k-point, away from Γ, VASP relaxed ten defect structures with PBEsol, and then, with r²SCAN+rVV10, the best at each charge that the defect held. A relaxation stops, often at its first step in the second functional, once it is predicted to gain under 4 meV more in the first or 8 meV in the second, and that gain is counted. One that runs out of steps may have up to 50 meV left. The size correction (after Kumagai and Oba) uses a static permittivity of 9.8.", "Only its likeliest places were calculated, so a lower one may have been missed. Only the nearest neighbours are listed, so longer bonds may be left out.", "The remaining notes are on the crystal's structure and ground state.", "The gap in r²SCAN+rVV10 is typically 20 to 30% too narrow, by our tests.", "With spin–orbit coupling a gap in r²SCAN+rVV10 is usually too narrow, so it needn't be nearer the real one than the gap without."], "caution": "Some of these results are doubtful; see the notes after them.", "structure": {"cell": {"a": 5.972}, "sites": [["Zn", "3c", 0, 0.5, 0.5], ["Be", "1a", 0, 0, 0], ["Te", "4e", 0.2393, 0.2393, 0.2393]], "relaxed_in": "r²SCAN+rVV10", "starting_structure": "a calculated one, made by putting other elements into a structure from the Materials Project or the Crystallography Open Database and relaxing it with the learned potential PET-OMat"}, "values": {"host_band_gap_eV": 2.78, "stable_charges": [1, -1], "transition_levels": [{"charges": "+1/-1", "above_valence_band_eV": 0.92, "below_conduction_band_eV": 1.85}]}, "ground_state": {"method": "r²SCAN+rVV10", "program": "our DFT code", "energy_above_hull_meV_per_atom": 12, "magnetic_order": "none"}, "notes_on_the_results": {"notes": ["VASP then ran HSE06 on four of the defect's structures and on the perfect cell, with the atoms held. Those are the states that were stable in r²SCAN or might become so, and the hybrid hasn't tested any other charge. The valence-band top is the perfect cell's highest level, moved by r²SCAN's step from its k-point to the true top, and the gap of 2.8 eV is HSE06's by our DFT code. These values leave out spin–orbit coupling, which narrows the ground state's gap by 0.28 eV.", "As the Fermi level rises through the gap, the defect's charge goes from +1 to −1. (+1/−1) lies 0.92 eV above the valence-band top and 1.85 eV below the conduction-band bottom. It takes more than one electron at once (negative U), and there the charge 0 lies 0.57 eV higher.", "Counting from the valence-band top, the study from r²SCAN+rVV10's energies, in the same gap, has (+1/−1) at 0.83 eV.", "At a charge of +1, it has 1 Te at 1.71 Å and 1 Zn at 1.94 Å. At a charge of −1, it has 1 Be at 1.36 Å, and one Be atom has moved 1.2 Å towards it.", "HSE06 often makes so wide a gap too narrow, by a few tenths of an eV or, in the widest, by over 2 eV, so levels may lie further from one edge or both than is given, and one just inside the true gap may be missed."]}, "run_times": {"this_property": ["Our DFT code, r²SCAN single point, 2 runs (8 atoms): 6 s (54 k-points) and 8 s (256 k-points) on 4 vCPUs (AMD EPYC).", "Our DFT code, r²SCAN single point with band energies, 2 runs (8 atoms, 54 k-points): 5 s (bands at 4 k-points) and 8 s (bands at 19 k-points) on 4 vCPUs (AMD EPYC).", "Our DFT code, HSE06 single point (8 atoms, 54 k-points): 18 s on 16 vCPUs (AMD EPYC).", "Our DFT code, r²SCAN single point with band energies (8 atoms, 5×5×5 k-mesh, bands at 4 k-points): 9 s on 4 vCPUs (AMD EPYC).", "Our DFT code, r²SCAN DFPT Γ-point phonons, permittivity and Born charges with their ground state (8 atoms, 5×5×5 k-mesh, further k-points of its own for the field's response): 93 s on 4 vCPUs (Intel Xeon Platinum 8124M).", "pydefect, finite-size charge corrections, 19 runs: 2 to 3 s each on 4 vCPUs (Intel Xeon), summing to 42 s.", "Its runs, timed or not, include those on the perfect crystal, and the semilocal search for the defect's structures."]}}